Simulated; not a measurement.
{"formula": "CaGeSeO6", "space_group": "P-31c", "property": "relaxed structure and formation energy", "method": {"name": "r²SCAN", "program": "dft", "known_error": "On oxides and halides in our tests, it missed measured formation enthalpies by 0.07 eV per atom and volumes by 1% on average. Its competing phases and elements may have used any of our builds. Put on one zero, their energies agreed within 0.13 meV per atom in nine of ten, but about one magnetic run in fifty ended in another state."}, "notes": ["A learned potential took the relaxation's first steps, and DFT finished it. No distortion of lower symmetry was looked for, except any that an order of spins or orbitals brings, so the crystal may be unstable against one.", "The hull is built from a list of measured and predicted phases of these elements, in the same method. Most of those were relaxed by a learned potential and then loosely by DFT, which in a few left the potential's cell as it was.", "Our list of phases has no other structure of this formula, so none was compared.", "The gap in r²SCAN is typically 20 to 30% too narrow, by our tests."], "structure": {"cell": {"a": 4.873, "c": 10.151}, "sites": [["Ca", "2b", 0, 0, 0], ["Ge", "2c", "1/3", "2/3", 0.25], ["Se", "2d", "2/3", "1/3", 0.25], ["O", "12i", 0.0133, 0.3826, 0.6485]], "relaxed_in": "r²SCAN", "before_relaxation": {"source": "a calculated one from the Alexandria database", "space_group": "P-31c", "cell": {"a": 4.947, "c": 10.253}, "sites": [["Ca", "2b", 0, 0, 0], ["Ge", "2c", "1/3", "2/3", 0.25], ["Se", "2d", "2/3", "1/3", 0.25], ["O", "12i", 0.0128, 0.383, 0.6476]]}}, "values": {"formation_energy_eV_per_atom": -1.733, "energy_above_hull_meV_per_atom": 83, "cohesive_energy_eV_per_atom": 4.57, "band_gap_eV": 3.72, "gap_is_direct": false, "least_direct_gap_eV": 3.8, "density_g_per_cm3": 4.58, "volume_Å3_per_atom": 11.6, "magnetic_order": "none", "dimensions_of_bonding": 3, "is_polar": false, "nearest_neighbours_Å": {"Se–O": 1.8, "Ge–O": 1.89, "Ca–O": 2.37}, "neighbours": {"Ca": "6 O at 2.37 Å [CaO₆ octahedron, angles 84 to 96°]", "Ge": "6 O at 1.89 Å [GeO₆ octahedron, angles 78 to 97°]", "Se": "6 O at 1.80 Å [SeO₆ octahedron, angles 83 to 97°]", "O": "1 Se at 1.80 Å, 1 Ge at 1.89 Å (Se–O–Ge 99°) and 1 Ca at 2.37 Å"}, "shortest_distances_of_other_pairs_Å": {"Ca–Ge": 3.79}, "lowest_mixture_of_other_formulas": [{"formula": "CaSeO4", "space_group": "Cmce", "share_of_atoms": 0.667, "formation_energy_eV_per_atom": -1.815, "structure_is_from": "the Materials Project"}, {"formula": "GeO2", "space_group": "P4_2/mnm", "share_of_atoms": 0.333, "formation_energy_eV_per_atom": -1.818, "structure_is_from": "the Materials Project"}], "energy_above_that_mixture_meV_per_atom": 83}, "notes_on_the_results": {"notes": ["Through its 6 O, Ca shares corners with 6 Ge and 6 Se. Through its 6 O, Ge shares edges with 3 Se, and corners with 6 Ca. Through its 6 O, Se shares edges with 3 Ge, and corners with 6 Ca.", "The formation energy is relative to fcc Ca, diamond Ge, trigonal Se and O₂ molecules.", "No moments survive from a start with parallel spins.", "The band gap is indirect, from a point near k = (0.2, 0.2, 0.19) to Γ. The least direct gap lies at Γ. Here k is in the reciprocal axes of the conventional cell."]}, "run_times": {"relaxation_and_ground_state": ["The learned potential PET-MAD, first guess at the structure, which DFT may not use (18 atoms): 14 s on 4 vCPUs (AMD EPYC).", "r²SCAN single point, 2 runs (18 atoms): 12 s (75 k-points, spin-polarised) and 15 s (256 k-points) on 4 vCPUs.", "r²SCAN relaxation (18 atoms, 75 k-points, 6 steps): 16 s on 4 vCPUs (AMD EPYC).", "r²SCAN single point with band energies (18 atoms, 75 k-points, bands at 54 k-points): 7 s on 16 vCPUs (AMD EPYC).", "r²SCAN single point with band energies, 2 runs (18 atoms, 75 k-points): 11 s (bands at 12 k-points) and 14 s (bands at 21 k-points) on 4 vCPUs (AMD EPYC).", "Together these used 7.3 vCPU-minutes."]}}